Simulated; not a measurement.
{"material": "P-62m TaN(10-10) on P6₃/mcm Sc₅Si₃(10-10)", "family": "joints between two conductors", "design": {"substrate": "Sc5Si3", "film": "TaN", "fit": 1}, "method": "One abrupt interface between two stoichiometric slabs in vacuum, at 0 K, with the film strained to the substrate. Indices are on the axes of each space group's standard setting. Each crystal was relaxed beforehand in r²SCAN+rVV10 in VASP. The learned potential PET-MAD ranked its faces and endings, and with D3 chose the arrangement, and but for magnetic metals and some other magnets set the film's thinning and inner displacements and each slab's far face, which DFT holds as they are. r²SCAN+rVV10 in our DFT code (PAW, 480 eV, dipole correction) relaxed up to 6 Å on each side of the interface, and the same atoms of each slab alone, for up to three pairs of endings. The values are those of the pair with the highest work of separation less the cost of its two cuts, which is the potential's less what the bare slabs gain in DFT.", "check_against_measurements": {"summary": "The works were compared with published values for 30 pairs. The 6 pairs of solid elements, whose values rest on estimated surface energies, were 0.27 J/m² off (root mean square), but the 24 of a metal on a carbide, nitride or boride, mostly measured as liquid drops and then raised by 28% (the median by which the solid metals' calculated surface energies exceed their liquids' measured surface tensions), were 1.3 J/m² too high on average, and their differences hardly beat predicting none (1.15 against 1.26 J/m²). The work functions of 41 faces, nearly all of elements, were 0.31 eV off, and 0.11 eV too low on average. Works between other compounds, and the distance, are unchecked. About a fifth of the library was added after this comparison: most of its magnets, ordered alloys and semimetals, every crystal of over 24 atoms, and those with Pr, Nd or a noble gas.", "properties": {"work of separation": {"bar": "missed, with an error in a change of 1.18 J/m², against a bar of 0.45 and 1.44 for predicting no change", "least_change_taken_as_resolved": "1.45 J/m²"}, "contact potential": {"bar": "missed, with an error in a change of 0.41 eV, against a bar of 0.30 and 0.82 for predicting no change", "least_change_taken_as_resolved": "0.45 eV"}}}, "warnings": ["Nothing tests how far the two crystals would react in time, or whether this interface could be grown. Other faces, endings or oxygen contents can give very different values."], "caution": "Some of these results are doubtful; see the notes after them.", "substrate": {"formula": "Sc5Si3", "space_group": "P6_3/mcm", "lattice_lengths_A": [7.882, 7.882, 5.826], "face": "(10-10)", "cells_in_the_ending": 1, "outer_planes_before_relaxing": "Sc₂, Sc₂ at 0.6 Å, Si₂ at 1.0 Å, Si₂ at 2.5 Å", "on_the_relaxed_bare_face": "each element's outermost atom lies at a depth of 0.0 Å for Sc and 0.7 Å for Si", "bare_work_function_eV": 3.13}, "film": {"formula": "TaN", "space_group": "P-62m", "lattice_lengths_A": [5.193, 5.193, 2.905], "face": "(10-10)", "cells_in_the_ending": 1, "outer_planes_before_relaxing": "TaN, TaN at 1.6 Å, TaN at 2.9 Å", "on_the_relaxed_bare_face": "each element's outermost atom lies at a depth of 0.0 Å for Ta and 0.1 Å for N", "note": "The lattice lengths are the unstrained crystal's, and the bare levels the strained film's.", "bare_work_function_eV": 3.81}, "fit": "6 cells of TaN(10-10) on 2 of Sc₅Si₃(10-10), with [0001] along [0001], in 91.8 Å² and 172 atoms; the film is strained by +1.2% and +0.3% in the plane and −0.5% along its normal", "values": {"work_of_separation_J_per_m2": 3.86, "shortest_distance_across_A": 2.1, "contact_potential_eV": 0.68}, "standard_errors": {}, "definitions": {"work_of_separation_J_per_m2": "The energy to part the interface into two relaxed slabs, with the film still strained.", "shortest_distance_across_A": "The shortest distance between an atom of the substrate and one of the film.", "contact_potential_eV": "The film's work function less the substrate's, on the bare faces that join."}, "search": ["the learned potential PET-MAD, with D3's dispersion, relaxed 72 placings of 9 pairs of endings, and has a work of separation of 4.09 J/m² for this one", "Sc₅Si₃ ends, before relaxing and in one cell of its face, in Sc₂, Sc₂ at 0.6 Å, Si₂ at 1.0 Å, Si₂ at 2.5 Å", "TaN ends, before relaxing and in one cell of its face, in TaN, TaN at 1.6 Å, TaN at 2.9 Å"], "other_endings": ["in the same DFT with TaN ending in TaN, TaN at 1.8 Å, which ranks 0.14 J/m² behind: contact potential +1.59 eV and work of separation 3.59 J/m², with a bare work function of 4.72 eV for TaN and N–Sc nearest across (its joined cell's furthest atom, of Sc, moved 1.22 Å; less sure, for a rearranged joined cell)", "in the same DFT with Sc₅Si₃ ending in Sc₂Si₂, Sc₂ at 1.6 Å, Sc₂ at 2.3 Å, Si₂ at 2.7 Å, which ranks 0.25 J/m² behind: contact potential +0.48 eV and work of separation 3.61 J/m², with a bare work function of 3.33 eV for Sc₅Si₃ and N–Sc nearest across (its joined cell's furthest atom, of Sc, moved 1.79 Å; less sure, for a rearranged joined cell)"], "bonding": "shortest distance across 2.10 Å (N–Sc, the film's atom first); contacts within 1.17 times their covalent radii and 0.7 Å of both atoms' shortest: N–Sc 13.1 per nm² at 2.10–2.26 Å, Ta–Si 2.2 per nm² at 2.62 Å, Ta–Sc 4.4 per nm² at 2.99–3.26 Å", "structure": {"cell_A": [[5.826, 0.0, 0.0], [0.0, 15.765, 0.0], [0.0, 0.0, 40.32]], "symbols": "Sc Sc Si Si Sc Sc Sc Sc Si Si Si Si Sc Sc Sc Sc Sc Sc Si Si Sc Sc Sc Sc Si Si Si Si Sc Sc Sc Sc Sc Sc Si Si Sc Sc Sc Sc Si Si Si Si Sc Sc Sc Sc Sc Sc Si Si Sc Sc Sc Sc Si Si Si Si Sc Sc Sc Sc Ta N N Ta Ta N Ta N N Ta Ta N Ta N N Ta Ta N Ta N N Ta Ta N Ta N N Ta Ta N Ta N N Ta Ta N Ta N N Ta Ta N Ta N N Ta Ta N Ta N N Ta Ta N Ta N N Ta Ta N Ta N N Ta Ta N Ta N N Ta Ta N Ta N N Ta Ta N Ta N N Ta Ta N Ta N N Ta Ta N Ta N N Ta Ta N Ta N N Ta Ta N Ta N N Ta Ta N", "substrate_atoms": 64, "positions_from_the_learned_potential_A": [[4.37, 6.18, 7.45], [1.46, 1.7, 7.45], [4.37, 0.97, 7.56], [1.45, 6.91, 7.55], [4.37, 2.97, 9.17], [1.46, 4.91, 9.17], [0.0, 15.76, 9.76], [2.91, 0.0, 9.76], [1.46, 2.41, 10.1], [4.37, 5.48, 10.09], [4.37, 1.56, 11.62], [1.46, 6.33, 11.62], [0.0, 3.94, 12.01], [2.91, 3.94, 12.01], [1.46, 0.95, 12.63], [4.37, 6.93, 12.63], [4.37, 1.9, 14.28], [1.46, 5.98, 14.28], [4.37, 4.77, 14.28], [1.46, 3.11, 14.28], [4.3, 6.91, 16.17], [1.43, 0.8, 15.63], [0.01, 4.14, 16.49], [2.93, 3.82, 16.54], [1.5, 6.36, 17.11], [4.68, 1.67, 16.93], [4.35, 5.34, 18.6], [1.17, 2.15, 17.73], [5.55, 7.84, 19.4], [2.62, 7.73, 19.43], [2.5, 3.01, 19.74], [5.33, 2.6, 19.68], [4.37, 14.07, 7.45], [1.46, 9.59, 7.45], [4.37, 8.86, 7.56], [1.45, 14.79, 7.55], [4.37, 10.86, 9.17], [1.46, 12.79, 9.17], [0.0, 7.88, 9.76], [2.91, 7.89, 9.76], [1.46, 10.29, 10.1], [4.37, 13.36, 10.09], [4.37, 9.44, 11.62], [1.46, 14.21, 11.62], [0.0, 11.83, 12.01], [2.91, 11.82, 12.01], [1.46, 8.83, 12.63], [4.37, 14.81, 12.63], [4.37, 9.79, 14.28], [1.46, 13.86, 14.28], [4.37, 12.65, 14.28], [1.46, 10.99, 14.28], [4.33, 14.95, 15.64], [1.4, 8.87, 16.18], [0.04, 11.96, 16.55], [2.95, 11.63, 16.51], [1.81, 14.09, 16.94], [4.45, 9.42, 17.15], [4.12, 13.62, 17.78], [1.51, 10.43, 18.65], [0.01, 15.49, 18.43], [2.89, 0.28, 18.5], [2.46, 12.98, 19.69], [5.42, 12.61, 19.78], [5.44, 15.39, 32.84], [3.98, 13.93, 32.87], [3.98, 11.35, 31.94], [5.44, 12.94, 31.6], [3.98, 15.62, 30.08], [3.98, 13.56, 30.12], [5.44, 13.0, 28.61], [3.98, 11.41, 28.34], [3.98, 14.03, 27.37], [5.44, 10.38, 27.11], [3.98, 12.99, 25.63], [3.98, 10.95, 25.61], [5.44, 15.64, 24.12], [3.98, 14.04, 23.9], [3.98, 11.33, 22.89], [5.44, 12.96, 22.68], [4.05, 15.49, 21.17], [3.98, 13.43, 21.2], [5.44, 10.13, 32.84], [3.98, 8.68, 32.87], [3.98, 6.1, 31.94], [5.44, 7.69, 31.6], [3.98, 10.36, 30.08], [3.98, 8.31, 30.12], [5.44, 7.75, 28.61], [3.98, 6.15, 28.34], [3.98, 8.78, 27.37], [5.44, 5.13, 27.11], [3.98, 7.75, 25.61], [3.98, 5.72, 25.63], [5.44, 10.34, 24.13], [3.98, 8.76, 23.85], [3.98, 6.17, 22.91], [5.44, 7.74, 22.56], [3.96, 10.31, 21.16], [4.02, 8.25, 21.01], [5.44, 4.88, 32.84], [3.98, 3.42, 32.87], [3.98, 0.84, 31.94], [5.44, 2.44, 31.6], [3.98, 5.11, 30.08], [3.98, 3.05, 30.12], [5.44, 2.49, 28.61], [3.98, 0.9, 28.34], [3.98, 3.52, 27.37], [5.44, 15.64, 27.11], [3.98, 2.49, 25.63], [3.98, 0.45, 25.61], [5.43, 5.14, 24.15], [3.98, 3.55, 23.91], [3.98, 0.9, 22.84], [5.43, 2.54, 22.65], [3.98, 5.21, 21.13], [3.98, 3.18, 21.24], [2.52, 15.39, 32.84], [1.07, 13.93, 32.87], [1.07, 11.35, 31.94], [2.53, 12.94, 31.6], [1.07, 15.62, 30.08], [1.07, 13.56, 30.12], [2.53, 13.0, 28.61], [1.07, 11.41, 28.34], [1.07, 14.03, 27.37], [2.53, 10.38, 27.11], [1.07, 12.99, 25.63], [1.07, 10.95, 25.62], [2.53, 15.64, 24.12], [1.07, 14.04, 23.9], [1.07, 11.36, 22.9], [2.53, 12.96, 22.67], [1.12, 15.49, 21.19], [1.06, 13.46, 21.21], [2.52, 10.13, 32.84], [1.07, 8.68, 32.87], [1.07, 6.1, 31.94], [2.53, 7.69, 31.6], [1.07, 10.36, 30.08], [1.07, 8.31, 30.12], [2.53, 7.75, 28.61], [1.07, 6.15, 28.34], [1.07, 8.78, 27.37], [2.53, 5.13, 27.11], [1.07, 7.75, 25.61], [1.07, 5.72, 25.62], [2.52, 10.34, 24.14], [1.07, 8.76, 23.84], [1.07, 6.13, 22.89], [2.54, 7.74, 22.56], [1.08, 10.24, 21.18], [1.09, 8.15, 21.05], [2.52, 4.88, 32.84], [1.07, 3.42, 32.87], [1.07, 0.84, 31.94], [2.53, 2.44, 31.6], [1.07, 5.11, 30.08], [1.07, 3.05, 30.12], [2.53, 2.49, 28.61], [1.07, 0.9, 28.34], [1.07, 3.52, 27.37], [2.53, 15.64, 27.11], [1.07, 2.49, 25.63], [1.07, 0.45, 25.61], [2.53, 5.13, 24.14], [1.07, 3.55, 23.91], [1.08, 0.91, 22.85], [2.52, 2.54, 22.65], [1.02, 5.25, 21.11], [1.01, 3.19, 21.17]], "relaxed_positions_A": [[4.37, 6.18, 7.45], [1.46, 1.7, 7.45], [4.37, 0.97, 7.56], [1.45, 6.91, 7.55], [4.37, 2.97, 9.17], [1.46, 4.91, 9.17], [0.0, 15.76, 9.76], [2.91, 0.0, 9.76], [1.46, 2.41, 10.1], [4.37, 5.48, 10.09], [4.37, 1.56, 11.62], [1.46, 6.33, 11.62], [0.0, 3.94, 12.01], [2.91, 3.94, 12.01], [1.46, 0.95, 12.63], [4.37, 6.93, 12.63], [4.37, 1.9, 14.28], [1.46, 5.98, 14.28], [4.37, 4.77, 14.28], [1.46, 3.11, 14.28], [4.22, 6.97, 16.14], [1.39, 0.77, 15.63], [-0.05, 4.25, 16.68], [2.91, 3.78, 16.48], [1.64, 6.34, 17.28], [4.67, 1.67, 16.95], [3.77, 5.51, 18.56], [1.17, 2.17, 17.72], [5.59, 7.7, 19.46], [2.66, 8.05, 19.45], [2.63, 2.95, 19.73], [5.46, 2.42, 19.79], [4.37, 14.07, 7.45], [1.46, 9.59, 7.45], [4.37, 8.86, 7.56], [1.45, 14.79, 7.55], [4.37, 10.86, 9.17], [1.46, 12.79, 9.17], [0.0, 7.88, 9.76], [2.91, 7.89, 9.76], [1.46, 10.29, 10.1], [4.37, 13.36, 10.09], [4.37, 9.44, 11.62], [1.46, 14.21, 11.62], [0.0, 11.83, 12.01], [2.91, 11.82, 12.01], [1.46, 8.83, 12.63], [4.37, 14.81, 12.63], [4.37, 9.79, 14.28], [1.46, 13.86, 14.28], [4.37, 12.65, 14.28], [1.46, 10.99, 14.28], [4.29, 14.97, 15.64], [1.35, 8.83, 16.14], [0.03, 12.02, 16.5], [2.93, 11.55, 16.59], [1.83, 14.08, 16.94], [4.59, 9.45, 17.24], [4.08, 13.62, 17.78], [1.03, 10.35, 18.57], [0.01, 15.47, 18.42], [2.88, 0.27, 18.52], [2.5, 12.92, 19.75], [5.45, 12.7, 19.81], [5.53, 15.4, 32.86], [4.07, 13.95, 32.89], [4.07, 11.37, 31.95], [5.53, 12.96, 31.61], [4.07, 15.63, 30.09], [4.07, 13.58, 30.13], [5.53, 13.02, 28.62], [4.07, 11.42, 28.36], [4.07, 14.05, 27.39], [5.53, 10.4, 27.13], [4.07, 13.0, 25.65], [4.07, 10.95, 25.64], [5.53, 15.66, 24.14], [4.06, 14.06, 23.92], [4.07, 11.38, 22.96], [5.52, 13.0, 22.71], [4.13, 15.54, 21.19], [4.05, 13.49, 21.23], [5.53, 10.15, 32.86], [4.07, 8.69, 32.89], [4.07, 6.11, 31.95], [5.53, 7.71, 31.61], [4.07, 10.38, 30.09], [4.07, 8.32, 30.13], [5.53, 7.76, 28.62], [4.07, 6.17, 28.36], [4.07, 8.8, 27.39], [5.53, 5.14, 27.13], [4.07, 7.76, 25.63], [4.07, 5.72, 25.63], [5.53, 10.36, 24.15], [4.08, 8.78, 23.86], [4.08, 6.2, 22.9], [5.54, 7.79, 22.57], [4.04, 10.39, 21.19], [4.11, 8.34, 21.04], [5.53, 4.89, 32.86], [4.07, 3.44, 32.89], [4.07, 0.86, 31.95], [5.53, 2.45, 31.61], [4.07, 5.12, 30.09], [4.07, 3.07, 30.13], [5.53, 2.51, 28.62], [4.07, 0.91, 28.36], [4.07, 3.54, 27.39], [5.53, 15.65, 27.13], [4.07, 2.51, 25.64], [4.07, 0.46, 25.64], [5.53, 5.16, 24.13], [4.07, 3.57, 23.9], [4.07, 0.92, 22.91], [5.53, 2.55, 22.68], [4.08, 5.19, 21.14], [4.09, 3.16, 21.24], [2.61, 15.4, 32.86], [1.16, 13.95, 32.89], [1.16, 11.37, 31.95], [2.62, 12.96, 31.61], [1.16, 15.63, 30.09], [1.16, 13.58, 30.13], [2.62, 13.02, 28.62], [1.16, 11.42, 28.36], [1.16, 14.05, 27.39], [2.62, 10.4, 27.13], [1.15, 13.01, 25.65], [1.16, 10.95, 25.64], [2.61, 15.65, 24.14], [1.15, 14.06, 23.92], [1.15, 11.39, 22.95], [2.6, 12.98, 22.7], [1.16, 15.54, 21.2], [1.13, 13.51, 21.24], [2.61, 10.15, 32.86], [1.16, 8.69, 32.89], [1.16, 6.11, 31.95], [2.62, 7.71, 31.61], [1.16, 10.38, 30.09], [1.16, 8.32, 30.13], [2.62, 7.76, 28.62], [1.16, 6.17, 28.36], [1.16, 8.8, 27.39], [2.62, 5.14, 27.13], [1.16, 7.76, 25.63], [1.16, 5.72, 25.63], [2.61, 10.36, 24.15], [1.17, 8.78, 23.86], [1.17, 6.18, 22.89], [2.64, 7.78, 22.57], [1.18, 10.32, 21.18], [1.19, 8.28, 21.1], [2.61, 4.89, 32.86], [1.16, 3.44, 32.89], [1.16, 0.86, 31.95], [2.62, 2.45, 31.61], [1.16, 5.12, 30.09], [1.16, 3.07, 30.13], [2.62, 2.51, 28.62], [1.16, 0.91, 28.36], [1.16, 3.54, 27.39], [2.62, 15.65, 27.13], [1.16, 2.51, 25.64], [1.16, 0.46, 25.64], [2.62, 5.16, 24.13], [1.17, 3.57, 23.9], [1.17, 0.93, 22.91], [2.61, 2.54, 22.66], [1.18, 5.22, 21.13], [1.13, 3.15, 21.18]], "largest_force_eV_per_A": 0.072}, "notes_on_the_results": {"warnings": ["The joined cell has rearranged, moving an atom of Sc in Sc₅Si₃ by 2.3 Å, and another search could end elsewhere.", "In the joined cell, through much of the slab of Sc₅Si₃, some distances between neighbours have changed by about 0.4 Å beyond any strain, so it may no longer have the structure that is named."]}, "run_times": ["structure search with the learned potential PET-MAD and D3 (172 atoms): 479 s on 16 vCPUs (AMD EPYC).", "r²SCAN+rVV10 relaxation of a slab in our DFT code, 7 runs (64 to 172 atoms): 74 to 1,005 s each on 16 vCPUs (AMD EPYC).", "r²SCAN+rVV10 single point of a slab in our DFT code, 7 runs (64 to 172 atoms): 41 to 261 s each on 16 vCPUs (AMD EPYC)."]}